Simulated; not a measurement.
{"formula": "Sr3LaAs3", "space_group": "P2_13", "property": "spin–orbit splittings at the band edges", "method": {"name": "r²SCAN with spin–orbit coupling", "program": "dft", "known_error": "In our tests on 11 semiconductors with no atom heavier than tellurium, r²SCAN's split-off energies were typically 5% under the measured ones (in Carrier and Wei, arXiv:cond-mat/0403409), while its gaps are usually too narrow, and its spin splittings have had only one test against measurement (Sakano et al., arXiv:1205.3005)."}, "notes": ["The bands, and so the gap, were made self-consistent with spin–orbit coupling, with no atom moved.", "The remaining notes are on the crystal's structure and ground state.", "The gap in r²SCAN+rVV10 is typically 20 to 30% too narrow, by our tests."], "structure": {"cell": {"a": 9.37}, "sites": [["Sr", "4a", 0.0667, 0.0667, 0.0667], ["Sr", "4a", 0.5701, 0.5701, 0.5701], ["Sr", "4a", 0.8145, 0.8145, 0.8145], ["La", "4a", 0.314, 0.314, 0.314], ["As", "12b", 0.007, 0.2503, 0.3789]], "relaxed_in": "r²SCAN+rVV10", "starting_structure": "a calculated one from the Alexandria database"}, "values": {"r²SCAN_gap_without_the_coupling_eV": 1.42, "r²SCAN_gap_with_the_coupling_eV": 1.34, "valence_top_at": "Γ", "conduction_bottom_at": "Γ", "valence_split_off_energy_eV": 0.24, "valence_spin_splitting_meV": 0, "conduction_spin_splitting_meV": 0}, "ground_state": {"method": "r²SCAN+rVV10", "program": "dft", "energy_above_hull_meV_per_atom": 0, "magnetic_order": "none"}, "notes_on_the_results": {"notes": ["Without the coupling, the valence edge at Γ is a threefold level. With it, the edge there is fourfold, counting spins, and a twofold level lies 237 meV lower, which is the split-off energy.", "Without the coupling, the conduction edge isn't a threefold level that lies clear of the other bands, so it gets no split-off energy.", "Spins at the valence edge: the band's two branches lie within 1 meV of each other. At Γ the level is fourfold, or nearly, so no one linear coefficient describes it.", "Spins at the conduction edge: the band's two branches lie within 1 meV of each other. At Γ the level is fourfold, or nearly, so no one linear coefficient describes it."]}, "run_times": {"this_property": ["r²SCAN single point, 2 runs (28 atoms): 26 s (3×3×3 k-mesh) and 48 s (54 k-points) on 4 vCPUs (AMD EPYC).", "r²SCAN single point with band energies (28 atoms, 3×3×3 k-mesh, bands at 31 k-points): 51 s on 16 vCPUs (Intel Xeon).", "r²SCAN single point with band energies (28 atoms, 3×3×3 k-mesh, bands at 3 k-points): 33 s on 4 vCPUs (AMD EPYC).", "r²SCAN+SOC single point with band energies (28 atoms, 3×3×3 k-mesh, with a search for the band edges over many further k-points): 4.3 min on 16 vCPUs (AMD EPYC).", "Together these used 90 vCPU-minutes."]}}